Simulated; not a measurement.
{"formula": "Li2PbGeTe4", "space_group": "Cm", "property": "orbital make-up of the electronic states", "method": {"name": "r²SCAN+rVV10, with Löwdin's projections of the states", "program": "our DFT code", "known_error": "In our tests on 61 crystals, our DFT code and VASP agreed within 0.05 eV on a centre and 1 point on a share nine times in ten, but another choice of orbitals often changes a share by 10 to 60% of itself, and typically moves a centre by 0.1 eV, or by 0.3 for an early metal's d and 0.7 for a metal's p."}, "notes": ["Our DFT code projects the states on free atoms' orbitals, made orthogonal by Löwdin's method, and our own script averages over energy, so counts and shares are approximate.", "A shell's centre is the mean energy of the middle 80% of its filled states, over all its element's atoms, and its marks are the means around their 10% and 90% points. Its count includes its share of the bonds, so a formally empty shell has one too.", "Energies are from the valence-band top, and states are counted down to −17 eV. A shell may have gaps between its marks, so its centre is a mean and needn't be a level. Weight in a distant band can pull a mark far out, and the centre too.", "The shares of the highest filled and the lowest empty state are means over any states that are degenerate with them. Those within 0.3 eV can differ, since a flatter band nearby can outweigh that state.", "The rest of the states lies in shells that aren't named, such as most elements' outer s, or in no orbital, as between the atoms. Most metals' empty p shells aren't projected on, so their neighbours' counts and shares take in part of that weight.", "These states are calculated without spin–orbit coupling, which would split Pb 6p and Te 5p, and could mix or swap the make-up of the band edges.", "The remaining notes are on the crystal's structure and ground state.", "The ground state's two gaps alone don't show whether spin–orbit coupling has inverted the bands.", "Without spin–orbit coupling, the gap in r²SCAN+rVV10 of a compound of Pb, Bi or Po can be far wider than the real one, as it is in PbTe and Bi₂Te₃."], "structure": {"cell": {"a": 8.682, "b": 10.469, "c": 6.817, "beta": 129.08}, "sites": [["Li", "4b", 0, 0.2491, 0], ["Pb", "2a", 0.0505, 0, 0.5623], ["Ge", "2a", 0.4969, 0, 0.4871], ["Te", "2a", 0.1301, 0, 0.0774], ["Te", "2a", 0.5227, 0, 0.8872], ["Te", "4b", 0.1683, 0.2955, 0.4997]], "relaxed_in": "r²SCAN+rVV10", "starting_structure": "a calculated one from the Alexandria database"}, "values": {"filled_shells": {"Pb 6s": {"electrons_per_atom": 1.9, "centre_eV": -7.86, "lower_mark_eV": -9.6, "upper_mark_eV": -3.6}, "Pb 6p": {"electrons_per_atom": 1.7, "centre_eV": null, "lower_mark_eV": null, "upper_mark_eV": -1.1}, "Ge 4s": {"electrons_per_atom": 1.4, "centre_eV": -9.32, "lower_mark_eV": -12.4, "upper_mark_eV": -6.5}, "Ge 4p": {"electrons_per_atom": 2.5, "centre_eV": null, "lower_mark_eV": null, "upper_mark_eV": -1.9}, "Te 5s": {"electrons_per_atom": 1.8, "centre_eV": -10.65, "lower_mark_eV": -12.1, "upper_mark_eV": -6.7}, "Te 5p": {"electrons_per_atom": 4.5, "centre_eV": -2.05, "lower_mark_eV": -4.6, "upper_mark_eV": -0.7}}, "shares_within_0.3_eV_of_the_valence_band_top_percent": {"Te 5p": 95, "Pb 6p": 1, "Pb 6s": 1, "Ge 4p": 1, "the rest": 2}, "shares_within_0.3_eV_of_the_conduction_band_bottom_percent": {"Te 5p": 55, "Ge 4s": 24, "Pb 6p": 9, "Te 5s": 2, "Pb 6s": 1, "Ge 4p": 1, "the rest": 8}, "shares_of_the_highest_filled_state_percent": {"Te 5p": 99, "the rest": 1}, "shares_of_the_lowest_empty_state_percent": {"Te 5p": 60, "Ge 4s": 27, "Pb 6s": 3, "Pb 6p": 1, "Te 5s": 1, "the rest": 8}}, "ground_state": {"method": "r²SCAN+rVV10", "program": "our DFT code", "energy_above_hull_meV_per_atom": 36, "magnetic_order": "none"}, "notes_on_the_results": {"notes": ["Part of Pb 6p lies far down, among the s bands, which pull its lower mark down to −8.9 eV, and can pull its centre too, which comes out at −2.92 eV, so neither is given as a value.", "Part of Ge 4p lies far down, among the s bands, which pull its lower mark down to −10.9 eV, and can pull its centre too, which comes out at −4.67 eV, so neither is given as a value."]}, "run_times": {"this_property": ["Our DFT code, r²SCAN+rVV10 single point with density of states (8 atoms, 150 k-points, 1,100-point k-mesh for the density of states): 69 s on 16 vCPUs (Intel Xeon)."]}}